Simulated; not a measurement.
{"formula": "LiMg2RuH7", "space_group": "P6_3/mmc", "property": "electric field gradients and quadrupole couplings", "method": {"name": "r²SCAN", "program": "dft", "known_error": "In our tests on 74 crystals, 83 quadrupole couplings of various elements lay typically 10% from the measured ones, and within 25% four times in five, though small ones can be far off."}, "notes": ["The gradients are for atoms at rest. Vzz is the tensor's principal value of largest size. A coupling is the size of eQVzz/h, for the isotope's tabulated quadrupole moment Q (Stone, IAEA, INDC(NDS)-0833, 2021). A site's number counts its element's sites in the structure's order.", "Our tests had no ²H.", "The remaining notes are on the crystal's structure and ground state.", "The gap in r²SCAN is typically 20 to 30% too narrow, by our tests."], "structure": {"cell": {"a": 4.676, "c": 10.605}, "sites": [["Li", "2b", 0, 0, 0.25], ["Mg", "4f", "1/3", "2/3", 0.0755], ["Ru", "2a", 0, 0, 0], ["H", "2c", "1/3", "2/3", 0.25], ["H", "12k", 0.1658, 0.3316, 0.5951]], "relaxed_in": "r²SCAN", "starting_structure": "a measured one, of the deuterated compound, from the Crystallography Open Database"}, "values": {"sites": {"Li": {"Vzz_1e21_V_per_m2": -0.28, "asymmetry": 0.0, "isotope": "7Li", "quadrupole_coupling_size_MHz": 0.274, "highest_NQR_line_MHz": 0.137}, "Mg": {"Vzz_1e21_V_per_m2": -0.5, "asymmetry": 0.0, "Vzz_axis": "along c (towards a neighbouring H)", "isotope": "25Mg", "quadrupole_coupling_size_MHz": 2.39, "highest_NQR_line_MHz": 0.718}, "Ru": {"Vzz_1e21_V_per_m2": 0.07, "asymmetry": 0.0, "isotope": "101Ru", "quadrupole_coupling_size_MHz": 0.776, "highest_NQR_line_MHz": 0.233}, "H1": {"Vzz_1e21_V_per_m2": 0.94, "asymmetry": 0.0, "isotope": "2H", "quadrupole_coupling_size_MHz": 0.065, "highest_NQR_line_MHz": 0.049}, "H2": {"Vzz_1e21_V_per_m2": 0.95, "asymmetry": 0.06, "isotope": "2H", "quadrupole_coupling_size_MHz": 0.066, "highest_NQR_line_MHz": 0.05}}}, "ground_state": {"method": "r²SCAN", "program": "dft", "energy_above_hull_meV_per_atom": 0, "magnetic_order": "none"}, "run_times": {"this_property": ["r²SCAN single point with electric field gradients (22 atoms, 256 k-points): 7 s on 4 vCPUs (AMD EPYC)."]}}